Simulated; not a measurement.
{"formula": "SiAs", "space_group": "C2/m", "property": "band gap", "method": {"name": "HSE06, without phonons or spin–orbit coupling, but for the values that name the coupling", "program": "dft", "known_error": "In our tests on 150 semiconductors to which it gave 1 to 4 eV, HSE06 missed the measured gap by 0.3 eV on average, and was up to about 1 eV too narrow in ionic ones."}, "notes": ["HSE06's band edges were sought on its k-mesh, at points where the ground state's bands lie at or near their edges, and where its own levels pointed to a narrower gap. So a place that symmetry doesn't fix is usually taken from those bands, and is only rough.", "Coordinates of k are in the reciprocal axes of the conventional cell."], "values": {"band_gap_eV": 1.53, "gap_type": "indirect", "valence_top_at": "near k = (1.02, 0.07, −0.07)", "conduction_bottom_at": "near k = (0.09, 0.34, −0.5)", "least_direct_gap_eV": 1.64, "least_direct_gap_at": "zone-boundary point k = (1, 0, −0.5)", "band_gap_with_spin_orbit_eV": 1.52}, "measured": ["Measured: band gap 1.45 eV (powder, diffuse reflectance)."], "structure": {"cell": {"a": 16.239, "b": 3.67, "c": 9.635, "beta": 107.09}, "sites": [["Si", "4i", 0.0665, 0, 0.0901], ["Si", "4i", 0.2629, 0, 0.7063], ["Si", "4i", 0.368, 0, 0.5854], ["As", "4i", 0.0384, 0, 0.3218], ["As", "4i", 0.3342, 0, 0.3284], ["As", "4i", 0.3496, 0, 0.9523]], "relaxed_in": "r²SCAN+rVV10", "starting_structure": "a calculated one from the Open Quantum Materials Database"}, "ground_state": {"method": "r²SCAN+rVV10", "program": "dft", "energy_above_hull_meV_per_atom": 0, "band_gap_eV": 1.17, "magnetic_order": "none"}, "notes_on_the_results": {"notes": ["The gap with spin–orbit coupling is HSE06's, less the 0.01 eV that the coupling takes from the gap in r²SCAN on this structure."]}, "run_times": {"this_property": ["HSE06 single point with band energies (12 atoms, 60 k-points, bands at 4 k-points): 79 s on 16 vCPUs (AMD EPYC).", "r²SCAN single point, 2 runs (12 atoms): 4 s (36 k-points) and 14 s (144 k-points) on 4 vCPUs (AMD EPYC).", "r²SCAN single point with band energies (12 atoms, 36 k-points, bands at 90 k-points): 8 s on 16 vCPUs (AMD EPYC).", "r²SCAN single point with band energies, 3 runs (12 atoms, 36 k-points): from 7 s (bands at 15 k-points) to 12 s (bands at 38 k-points) on 4 vCPUs (AMD EPYC), summing to 27 s.", "r²SCAN+SOC single point with band energies (12 atoms, 36 k-points, with a search for the band edges): 4.5 min on 16 vCPUs (AMD EPYC).", "Together these used 98 vCPU-minutes.", "Of these, the runs added for a study of the band edges with spin–orbit coupling used 77 vCPU-minutes."]}}